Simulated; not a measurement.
{"formula": "Fe3RuRh12", "space_group": "P4/mmm", "property": "magnetic ground state among collinear orders", "method": {"name": "r²SCAN", "program": "dft", "known_error": "On metals of V to Ni other than oxides and halides in our tests, it told rightly whether a magnet has a net moment or is an antiferromagnet in 82 of 96, made strong magnets' net moments 14% too large on average, and gave moments to 13 of 22 that have no magnetic order. Its competing phases and elements may have used any of our builds. Put on one zero, their energies agreed within 0.13 meV per atom in nine of ten, but about one magnetic run in fifty ended in another state."}, "notes": ["The moments are spins alone, and a site's is that within a sphere whose radius is about 0.4 of its atom's shortest bond.", "A label such as Fe1 counts that element's sites, in the structure's order.", "Moments that are too large can reverse the polarisation's sign, as they do in iron.", "r²SCAN puts the magnetic metals Cr, Fe and Co too low in energy beside many of their compounds, so one that has been made can seem unstable, most of all where that element is among its competing phases.", "In our tests r²SCAN made most magnetic metals' net moments too large, a few by over half. A weak moment can be several times too large, and even a large one may not be real."], "caution": "Some of these results are doubtful; see the notes after them.", "structure": {"cell": {"a": 3.781, "c": 15.142}, "sites": [["Fe", "1a", 0, 0, 0], ["Fe", "2g", 0, 0, 0.2467], ["Ru", "1b", 0, 0, 0.5], ["Rh", "1c", 0.5, 0.5, 0], ["Rh", "1d", 0.5, 0.5, 0.5], ["Rh", "2h", 0.5, 0.5, 0.2501], ["Rh", "4i", 0, 0.5, 0.1249], ["Rh", "4i", 0, 0.5, 0.3754]], "relaxed_in": "r²SCAN", "starting_structure": "a calculated one from the Alexandria database"}, "values": {"magnetic_order": "ferrimagnetic", "kind_of_order_is_decided_in_this_method": false, "net_moment_μB_per_formula_unit": 3.96, "magnetisation_T": 0.21, "site_moments_μB": {"Fe1": 3.36, "Fe2": [3.39, -3.39], "Ru": -0.05, "Rh1": 0.29, "Rh3": [0.29, -0.29], "Rh4": [0.42, -0.09], "Rh5": [0.08, -0.14]}, "spin_polarisation_at_fermi_level_percent": -1, "list_of_orders": [{"order": "the ground state's order (spins opposed in half of the Fe1–Fe2 pairs at 3.74 Å, none of the Fe1–Fe1 pairs at 3.78 Å and all of the Fe2–Fe2 pairs at 7.70 Å)", "energy_meV_per_magnetic_atom": -6.2}, {"order": "spins opposed in none of the Fe1–Fe2 pairs at 3.74 Å, none of the Fe1–Fe1 pairs at 3.78 Å and all of the Fe2–Fe2 pairs at 7.70 Å", "energy_meV_per_magnetic_atom": -6.1}, {"order": "parallel spins", "energy_meV_per_magnetic_atom": 0}, {"order": "spins opposed in all of the Fe1–Fe2 pairs at 3.74 Å, none of the Fe1–Fe1 pairs at 3.78 Å and all of the Fe2–Fe2 pairs at 7.70 Å", "energy_meV_per_magnetic_atom": 0.1}]}, "ground_state": {"method": "r²SCAN", "program": "dft", "energy_above_hull_meV_per_atom": 19}, "notes_on_the_results": {"notes": ["By their coarse meshes of k-points, the list's energies can be several meV off.", "The polarisation is averaged over about 0.1 eV, and is negative since it favours the minority spin.", "The magnetic order is undecided, since most of the net moment is that of Fe spins, alone or in chains or layers, on which the other spins' couplings largely cancel, and no order was obtained that differs only in that these alternate. The values are for the one that ends lowest. Spins are opposed in half of the Fe1–Fe2 pairs at 3.74 Å and in none of the Fe1–Fe1 pairs at 3.78 Å.", "This is the lowest state found from 17 collinear starts. The list's distances and energies, per Fe, are from rougher runs with fewer k-points, on the structure relaxed from parallel spins. With the two compared states relaxed and with the full k-points, this state lies 13.4 meV per Fe below parallel spins. The list leaves out further states, from +14.2 up."]}}